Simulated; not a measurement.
{"formula": "W3Mn20C6", "space_group": "R-3m", "property": "Bader charges", "method": {"name": "r²SCAN, with Bader's analysis of the density", "program": "our DFT code", "known_error": "In our tests on over 100 crystals, our DFT code's and VASP's mean charges of an element differed by 0.01 e in the median, and by about 0.3 e at most, in perchlorates, where our DFT code's match a calculation with all the electrons."}, "notes": ["Sites are numbered by element in the order of the structure's list, and are given only where an element's atoms differ by 0.05 e or more.", "A Bader charge is not an oxidation state: in a salt it's usually smaller, and in an alloy it also counts how the atoms share the space.", "Our own script averages the atoms' charges, and gives any maximum of the density on a bond between two like atoms of a non-metal or metalloid to those atoms.", "Electrons between the atoms, as in an electride, count as an atom's unless the density has a maximum there.", "The values leave out spin–orbit coupling.", "The remaining notes are on the crystal's structure and ground state.", "A non-collinear magnetic order, of which none was calculated, may be lower.", "The magnetic orders were compared without spin–orbit coupling, which is strong on W, and can change which is lowest.", "r²SCAN can give a metal moments that are too large, or that the real one lacks, and can choose the wrong order."], "caution": "The crystal's structure or ground state is in some doubt; see the notes after the results.", "values": {"mean_charges_e": {"W": 0.09, "Mn": 0.42, "C": -1.45}, "charges_of_unlike_sites_e": {"W1": -0.11, "W2": 0.19, "Mn1": 0.57, "Mn2": 0.41, "Mn3": 0.43, "Mn4": 0.38}, "mean_basin_volumes_Å3": {"W": 16.4, "Mn": 10.3, "C": 9.7}}, "structure": {"cell": {"a": 7.637, "c": 18.561}, "sites": [["W", "3a", 0, 0, 0], ["W", "6c", 0, 0, 0.2512], ["Mn", "6c", 0, 0, 0.3896], ["Mn", "18f", 0.3396, 0, 0], ["Mn", "18h", 0.1134, 0.8866, 0.8834], ["Mn", "18h", 0.157, 0.843, 0.461], ["C", "18h", 0.1418, 0.8582, 0.5687]], "relaxed_in": "r²SCAN", "starting_structure": "a calculated one from the Materials Project"}, "ground_state": {"method": "r²SCAN", "program": "our DFT code", "energy_above_hull_meV_per_atom": 167, "magnetic_order": "antiferromagnetic", "kind_of_order_is_decided_in_this_method": false}, "notes_on_the_results": {"notes": ["The remaining notes are on the crystal's structure and ground state.", "The crystal's relaxation began in space group Fm-3m with 29 atoms in the primitive cell, and didn't keep that symmetry.", "The magnetic order is undecided, since the lowest states are too close to rank with confidence."]}, "run_times": {"this_property": ["Our DFT code, r²SCAN single point with Bader charges (58 atoms, 256 k-points, spin-polarised): 4.7 min on 16 vCPUs (AMD EPYC)."]}}